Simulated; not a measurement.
{"formula": "TiV2MoO6", "space_group": "R3", "property": "electric field gradients and quadrupole couplings", "method": {"name": "r²SCAN+U (U = 1.4 eV on Ti, 1 eV on V and 2.7 eV on Mo)", "program": "our DFT code", "known_error": "In our tests on 74 crystals, none a known magnet or with a U, 83 quadrupole couplings lay typically 10% from the measured ones, but small ones can be far off, and in four salts with nearly degenerate d orbitals Fe's Mössbauer splittings were mostly 1.6 to 3 times too large."}, "notes": ["The gradients are for atoms at rest. Vzz is the tensor's principal value of largest size. A coupling is the size of eQVzz/h, for the isotope's tabulated quadrupole moment Q (Stone, IAEA, INDC(NDS)-0833, 2021). A site's number counts its element's sites in the structure's order.", "The gradients are those of the magnetic state, whose order, uneven filling of the orbitals or slight distortion can give a site a gradient or an asymmetry that the structure's symmetry forbids. Where it makes a site's atoms differ, the largest is given. An NQR line leaves out the hyperfine field of that order, which would split it.", "The remaining notes are on the crystal's structure and ground state.", "In r²SCAN+U, our DFT code puts Mo₂O₃, of which our lists have no measured sample, 0.2 eV per Mo below a mixture of Mo and MoO₂, with the metal at its fitted energy. VASP, whose U acts on other orbitals, puts it 0.1 eV above. So the energy of a reaction in which trivalent Mo changes its valence is unsure by a few tenths of an eV per Mo, which can bear on the energy above the hull.", "The gap in r²SCAN+U may be too narrow, but a U on Mo or W can also open a gap in a crystal that is really a metal.", "r²SCAN+U can choose the wrong magnetic order, or give one to a crystal that really has none."], "caution": "The crystal's structure or ground state is in some doubt; see the notes after the results.", "structure": {"cell": {"a": 5.093, "c": 14.347}, "sites": [["Ti", "3a", 0, 0, 0], ["V", "3a", 0, 0, 0.1951], ["V", "3a", 0, 0, 0.6988], ["Mo", "3a", 0, 0, 0.5029], ["O", "9b", -0.0076, 0.6917, 0.095], ["O", "9b", 0.0157, 0.3219, 0.6038]], "relaxed_in": "r²SCAN+U (U = 1.4 eV on Ti, 1 eV on V and 2.7 eV on Mo)", "starting_structure": "a calculated one from the Alexandria database"}, "values": {"sites": {"Ti": {"Vzz_1e21_V_per_m2": 0.46, "asymmetry": 0.0, "isotope": "49Ti", "quadrupole_coupling_size_MHz": 2.75, "highest_NQR_line_MHz": 0.589}, "V1": {"Vzz_1e21_V_per_m2": -0.24, "asymmetry": 0.0, "Vzz_axis": "along c", "isotope": "51V", "quadrupole_coupling_size_MHz": 0.303, "highest_NQR_line_MHz": 0.065}, "V2": {"Vzz_1e21_V_per_m2": 7.54, "asymmetry": 0.0, "Vzz_axis": "along c", "isotope": "51V", "quadrupole_coupling_size_MHz": 9.48, "highest_NQR_line_MHz": 2.03}, "Mo": {"Vzz_1e21_V_per_m2": -0.67, "asymmetry": 0.0, "isotope": "95Mo", "quadrupole_coupling_size_MHz": 0.355, "highest_NQR_line_MHz": 0.107}, "O1": {"Vzz_1e21_V_per_m2": -3.48, "asymmetry": 0.62, "isotope": "17O", "quadrupole_coupling_size_MHz": 2.15, "highest_NQR_line_MHz": 0.607}, "O2": {"Vzz_1e21_V_per_m2": -3.34, "asymmetry": 0.46, "isotope": "17O", "quadrupole_coupling_size_MHz": 2.07, "highest_NQR_line_MHz": 0.597}}}, "ground_state": {"method": "r²SCAN+U", "program": "our DFT code", "energy_above_hull_meV_per_atom": 12, "magnetic_order": "antiferromagnetic"}, "notes_on_the_results": {"notes": ["By Löwdin's projections, V1's d orbitals hold 3.52 electrons, and dxy + dx²−y² − (dxz + dyz)/2 − dz² is +0.05, with z along the axis of Vzz; V2's d orbitals hold 3.31 electrons, and dxy + dx²−y² − (dxz + dyz)/2 − dz² is +0.42, with z along the axis of Vzz. These counts move charge from anions to cations, so they compare only between sites with like neighbours, and to about 0.03 electron. A positive imbalance makes Vzz more positive, but uneven p orbitals, which aren't counted, often outweigh it.", "The remaining notes are on the crystal's structure and ground state.", "The lowest calculated mixture of competing phases rests on the fitted energy of Mo, with which that metal's compounds are usually off by 0.1 eV for each of its atoms, and seldom by over 0.3. Alloys and other metal-rich compounds of Mo are left out in r²SCAN+U, and one of them might lower the mixture.", "The electrons with a U may settle in several states, and this is the lowest that a search found in this cell."]}, "run_times": {"this_property": ["Our DFT code, r²SCAN+U single point with electric field gradients (20 atoms, 242 k-points, spin-polarised): 42 s on 16 vCPUs (AMD EPYC).", "Our DFT code, r²SCAN+U single point (20 atoms, 242 k-points, spin-polarised): 39 s on 16 vCPUs (AMD EPYC).", "Together these used 22 vCPU-minutes."]}}